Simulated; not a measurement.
{"formula": "Ca3SF3", "space_group": "R-3", "property": "band gap", "method": {"name": "HSE06, without phonons or spin–orbit coupling, but for the values that name the coupling", "program": "dft", "known_error": "In our tests on 150 semiconductors to which it gave 1 to 4 eV, HSE06 missed the measured gap by 0.3 eV on average, and was up to about 1 eV too narrow in ionic ones."}, "notes": ["HSE06's band edges were sought on its k-mesh, at points where the ground state's bands lie at or near their edges, and where its own levels pointed to a narrower gap. So a place that symmetry doesn't fix is usually taken from those bands, and is only rough.", "Coordinates of k are in the reciprocal axes of the conventional cell."], "values": {"band_gap_eV": 1.85, "gap_type": "indirect", "valence_top_at": "zone-boundary point k = (0, 0.5, 1)", "conduction_bottom_at": "zone-boundary point k = (0, 0, 1.5)", "least_direct_gap_eV": 2.18, "least_direct_gap_at": "near k = (0, 0.25, 1.25)", "band_gap_with_spin_orbit_eV": 1.85}, "structure": {"cell": {"a": 6.733, "c": 19.457}, "sites": [["Ca", "18f", -0.0001, 0.3288, 0.4142], ["S", "6c", 0, 0, 0.1666], ["F", "18f", -0.0001, 0.3331, 0.6267]], "relaxed_in": "r²SCAN", "starting_structure": "a calculated one from the Alexandria database"}, "ground_state": {"method": "r²SCAN", "program": "dft", "energy_above_hull_meV_per_atom": 69, "band_gap_eV": 1.38, "magnetic_order": "none"}, "notes_on_the_results": {"notes": ["Spin–orbit coupling doesn't change the gap in r²SCAN on this structure, and so is taken not to change HSE06's."]}, "run_times": {"this_property": ["HSE06 single point (14 atoms, 4×4×4 k-mesh): 13 s on 16 vCPUs (AMD EPYC).", "HSE06 single point with band energies (14 atoms, 4×4×4 k-mesh, bands at 1 k-point): 14 s on 16 vCPUs (AMD EPYC).", "r²SCAN+SOC single point with band energies (14 atoms, 50 k-points, with a search for the band edges over many further k-points): 12 s on 16 vCPUs (AMD EPYC).", "Together these used 10 vCPU-minutes.", "Of these, the runs added for a study of the band edges with spin–orbit coupling (methods run: r²SCAN+SOC) used 3.2 vCPU-minutes.", "A calculation may also rest on runs that weren't added for it."]}}